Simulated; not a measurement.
{"formula": "YAuGa4", "space_group": "Cmcm", "property": "plasma frequency and Fermi velocity", "method": {"name": "r²SCAN", "program": "The DFT code and BoltzTraP2 26.3.1", "known_error": "In our tests on 28 metals, its plasma frequencies missed the measured ones by 13% in the median and were mostly too high, most of all in the magnets Fe and FeSn, at 1.7 and 2.6 times the measured."}, "notes": ["BoltzTraP2 interpolated the bands from 2882 irreducible k-points. The sums over the Fermi surface are at 300 K, without spin–orbit coupling. The plasma frequency is Drude's, unscreened. All electrons are taken to have one mean free path λ, which isn't calculated. Correlations that make electrons heavier are left out."], "values": {"plasma_frequency_eV": 4.72, "rms_fermi_velocity_1e5_m_per_s": 7.24, "resistivity_times_mean_free_path_1e-16_ohm_m2": 17.2, "lowest_plasma_frequency_eV": 4.22, "highest_plasma_frequency_eV": 4.95, "resistivity_times_mean_free_path_along_best_axis_1e-16_ohm_m2": 16.0, "resistivity_times_mean_free_path_along_worst_axis_1e-16_ohm_m2": 19.8}, "structure": {"cell": {"a": 4.214, "b": 15.738, "c": 6.83}, "sites": [["Y", "4c", 0, 0.3836, 0.25], ["Au", "4c", 0, 0.7244, 0.25], ["Ga", "4a", 0, 0, 0], ["Ga", "4c", 0, 0.5625, 0.25], ["Ga", "8f", 0, 0.1716, 0.0476]], "relaxed_in": "r²SCAN", "starting_structure": "a calculated one from the Alexandria database"}, "ground_state": {"method": "r²SCAN", "program": "dft", "energy_above_hull_meV_per_atom": 78, "magnetic_order": "none"}, "notes_on_the_results": {"notes": ["The plasma frequency is 4.95 eV along c, 4.94 along a and 4.22 along b, with a root mean square of 4.72. On their own k-mesh, these sums have 0.31 states per eV and atom at the Fermi level.", "The resistivity times λ is 16.0 × 10⁻¹⁶ Ω m² along a, 16.2 along c and 19.8 along b, with a harmonic mean of 17.2."]}, "run_times": {"this_property": ["r²SCAN single point with band energies, 10 runs (12 atoms, 240 k-points): from 7 s (bands at 80 k-points) to 49 s (bands at 1,122 k-points) on 16 vCPUs, summing to 4.3 min.", "BoltzTraP2, band interpolation and Boltzmann transport, 5 runs (12 atoms, 6 bands): from 6 s (80 irreducible k-points) to 50 s (2,882 irreducible k-points) on 4 vCPUs (Intel Xeon), summing to 83 s.", "Together these used 74 vCPU-minutes."]}}